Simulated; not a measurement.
{"material": "amorphous In₁₆As₇Se₇₇", "nominal_atomic_percent": {"As": 7.0, "In": 16.0, "Se": 77.0}, "how_its_cells_were_made": "A learned potential (a NEP) cooled 6 melts of about 100 atoms (starting temperature 1200 K) at 0.7 K/ps, under 0.3 GPa, and another, PET-MAD, annealed them. VASP, in r²SCAN+rVV10 without spin, then relaxed each glass's atoms and volume at 0 K. The melts were cooled under a load, which was chosen to bring six trial glasses near their measured densities. So fast a quench leaves more disorder than a real glass has, and the composition may really crystallise or unmix.", "cell": "Number 3 of 6. One cell's values scatter about the glass's.", "atoms_in_the_cell": {"As": 7, "In": 15, "Se": 75}, "structure": {"method": "A learned potential's quench, last relaxed in r²SCAN+rVV10 by our DFT code.", "cubic_cell_side_angstrom": 14.197, "positions_angstrom": {"As": [[11.9, 13.97, 7.68], [11.76, 8.32, 2.2], [7.73, 9.64, 6.57], [7.47, 1.19, 4.9], [1.2, 5.7, 9.03], [10.73, 7.38, 5.63], [3.67, 11.96, 12.52]], "In": [[6.57, 9.7, 10.37], [4.88, 1.37, 12.66], [10.06, 10.58, 10.16], [12.05, 4.95, 8.21], [3.16, 8.2, 10.04], [9.24, 7.16, 9.19], [5.42, 12.0, 3.89], [7.08, 2.72, 9.37], [3.41, 8.36, 13.72], [13.54, 11.75, 10.88], [7.44, 13.59, 10.98], [9.57, 1.94, 12.52], [3.64, 10.58, 6.95], [12.79, 8.25, 9.64], [10.78, 0.45, 4.63]], "Se": [[11.67, 11.88, 1.97], [13.26, 2.19, 13.28], [9.26, 1.4, 9.97], [8.55, 6.83, 1.54], [2.0, 8.93, 5.78], [7.32, 5.23, 10.21], [0.41, 11.54, 7.06], [2.81, 2.28, 8.6], [7.77, 13.12, 4.34], [13.24, 2.71, 8.66], [4.15, 10.53, 9.52], [13.11, 3.92, 4.74], [13.79, 6.73, 7.44], [5.43, 2.03, 5.91], [9.21, 1.6, 6.41], [5.39, 0.8, 10.05], [3.13, 6.66, 7.97], [4.74, 2.44, 1.49], [6.37, 3.79, 7.08], [5.44, 4.69, 1.26], [1.67, 0.56, 1.76], [11.18, 6.34, 3.42], [8.08, 2.52, 2.97], [6.75, 7.52, 0.25], [0.88, 7.34, 10.97], [8.7, 8.56, 11.39], [9.89, 5.4, 6.75], [4.02, 13.6, 0.06], [3.66, 3.92, 10.11], [6.86, 7.96, 8.07], [2.41, 13.33, 10.98], [2.36, 9.99, 3.68], [10.27, 8.03, 0.39], [5.85, 5.28, 3.51], [0.44, 13.64, 12.2], [1.07, 11.95, 3.42], [5.24, 11.06, 1.45], [8.32, 10.52, 2.41], [3.89, 6.18, 4.42], [1.97, 10.49, 13.37], [10.0, 1.34, 2.29], [0.53, 10.21, 9.07], [13.66, 1.01, 2.48], [13.14, 5.71, 13.32], [0.7, 4.44, 3.38], [0.08, 7.1, 0.6], [11.34, 6.07, 10.45], [11.59, 0.55, 13.5], [9.55, 4.38, 13.31], [2.31, 6.34, 0.72], [10.51, 10.24, 3.44], [13.82, 11.14, 1.67], [4.06, 13.12, 6.97], [12.44, 3.94, 0.53], [11.45, 12.93, 9.82], [0.14, 13.71, 7.79], [8.62, 12.42, 1.06], [7.37, 4.83, 12.56], [1.03, 3.24, 7.41], [8.53, 8.09, 4.87], [11.43, 12.46, 5.87], [7.93, 11.8, 9.12], [3.05, 3.2, 12.26], [2.4, 2.69, 1.01], [4.97, 7.59, 11.79], [5.14, 8.69, 1.69], [5.62, 9.72, 5.28], [10.78, 9.18, 8.05], [2.65, 4.22, 4.78], [13.4, 1.5, 4.82], [7.44, 0.67, 13.36], [6.52, 11.41, 12.54], [12.09, 9.81, 11.83], [8.86, 11.28, 13.19], [3.62, 13.66, 4.71]]}}, "density": {"method": "The volume that VASP's r²SCAN+rVV10 gave after the learned potential's quench.", "known_error": "It was about 4% under the measured density in 32 chalcogenide glasses and films.", "g_per_cm3": 4.74}, "thermal_conductivity": {"method": "Calculated by the harmonic theory of Allen and Feldman, in r²SCAN+rVV10 without spin, by our plane-wave PAW DFT code. That relaxed the cell's atoms again at its volume, to 0.003 eV/Å, and found its force constants by perturbation theory, at 300 eV and Γ. They were interpolated to 4×4×4 wavevectors, with the long-ranged forces of the Born charges. A mode's diffusivity sums its couplings to the others by the heat flux, and we gave that sum's delta function a Gaussian's standard deviation of 0.36 meV, which is four spacings of the lower half of the modes. The modes have Bose–Einstein statistics, and the structure is frozen at every temperature. Anharmonicity, the long free paths of sound waves, any electrons' heat and a film's interfaces are left out.", "known_error": "It usually reads low, and it failed its check on changes. For about 35 chalcogenide glasses and films at room temperature, it gave a median of about 0.75 of the measured value, and 0.6 to 1.15 for eight in ten. Most bulk selenides read about 0.7, as did Ge₂Sb₂Te₅, the best-measured film, while one laboratory's films and two Te-rich glasses mostly read high. It followed the changes among bulk Ge–Ga–Se glasses, but among like tellurides it did worse than assuming none. Other temperatures are unchecked, and many such glasses soften or crystallise below 600 K.", "at_300_k_w_per_m_k": 0.146, "along_x_y_and_z_at_300_k_w_per_m_k": [0.176, 0.133, 0.13], "by_temperature_w_per_m_k": {"100 K": 0.133, "150 K": 0.141, "200 K": 0.144, "250 K": 0.145, "300 K": 0.146, "400 K": 0.147, "500 K": 0.148, "600 K": 0.148}}, "dielectric_response": {"method": "Perturbation theory in r²SCAN+rVV10 by our DFT code, on one shifted k-point, with the ions' part from the harmonic modes at Γ. One soft mode can dominate that part in a cell.", "known_error": "These weren't checked against measurements, and defect levels in a quenched cell's gap can inflate them. In 99 chalcogenide cells the electronic constant was a median 6% above that of a method in VASP, and the static one 9%.", "electronic_dielectric_constant": 8.37, "static_dielectric_constant": 14.4, "mean_born_charges_e": {"As": 1.96, "In": 3.04, "Se": -0.79}}, "run_times": ["r²SCAN+rVV10 relaxation, perturbation theory with a field and Allen–Feldman sums in our DFT code (97 atoms): 1,165 s on 16 vCPUs (AMD EPYC)."]}